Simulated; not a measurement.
{"formula": "AgZn2GaSe4", "space_group": "I-42m", "property": "point defect", "of": {"defect": "Sr on Ag's site"}, "method": {"name": "r²SCAN supercell at one k-point, searched from several starting structures in PBEsol, corrected for its size, and set against HSE06's band edges", "program": "VASP 6.6.1, with our DFT code for the band edges and the permittivity, and pydefect 0.10.1 for the correction", "known_error": "Twenty donors' levels were 0.15 eV from measured ones on average, but the seven deeper than 0.1 eV were 0.4 off and the worst 1.4; formation energies were 0.5 eV off for Schottky and Frenkel pairs, nearly all in halides, and a like calculation of neutral oxygen vacancies was 0.8 eV off."}, "notes": ["Charges from +1 to −1 were calculated, in a supercell of 48 atoms whose images lie 10.8 Å apart. There, at one mean-value k-point, away from Γ, VASP relaxed eleven defect structures with PBEsol, and then, with r²SCAN, the best at each charge that the defect held. A relaxation stops, often at its first step in the second functional, once it is predicted to gain under 4 meV more in the first or 8 meV in the second, and that gain is counted. One that runs out of steps may have up to 50 meV left. The size correction (after Kumagai and Oba) uses a static permittivity of 10.0 to 10.1 by axis.", "Only the nearest neighbours are listed, so longer bonds may be left out.", "The remaining notes are on the crystal's structure and ground state.", "r²SCAN puts Cu's and Ag's filled d levels too high, so such a compound's gap is typically 0.6 to 1.1 eV too narrow, and can close."], "caution": "Some of these results are doubtful; see the notes after them.", "values": {"host_band_gap_eV": 1.84, "stable_charges": [1, 0], "transition_levels": [{"charges": "+1/0", "above_valence_band_eV": 1.82, "below_conduction_band_eV": 0.02, "kind": "shallow donor"}], "formation_energy_with_fermi_level_at_valence_band_top_eV": {"+1": 0.68, "0": 2.5}, "formation_energy_with_fermi_level_in_mid_gap_eV": 1.6, "growth_for_these_energies": {"favours_the_defect": "most", "chemical_potentials_from_elements_at_0_K_eV": {"Sr": -4.32, "Ag": 0.0}, "in_equilibrium_with": ["the phases into which the crystal would decompose, in its place", "elemental Ag", "solid AgGaSe₂ from the Materials Project", "solid SrGa₂Se₄ from the Materials Project"]}}, "structure": {"cell": {"a": 5.823, "c": 11.212}, "sites": [["Ag", "2a", 0, 0, 0], ["Zn", "4d", 0, 0.5, 0.25], ["Ga", "2b", 0, 0, 0.5], ["Se", "8i", 0.2346, 0.2346, 0.3707]], "relaxed_in": "r²SCAN", "starting_structure": "a calculated one from the Materials Project"}, "ground_state": {"method": "r²SCAN", "program": "our DFT code", "energy_above_hull_meV_per_atom": 9, "magnetic_order": "none"}, "notes_on_the_results": {"notes": ["Aligned by the mean electrostatic potential, HSE06's valence-band top lies 0.36 eV below r²SCAN's, and its conduction-band bottom 0.22 eV above r²SCAN's, whose gap is 1.25 eV with the supercell's settings. Unless it is said below, a deep level stays put while those edges move, so its depth changes by that edge's shift.", "The level (+1/0) is shallow: no deeper state of its electron was found by a search that began in PBEsol, and a hydrogen-like model with a calculated band mass of 0.13 free-electron masses binds it by roughly 0.017 eV.", "At a charge of +1, it has 4 Se at 2.90 Å, where Ag had 4 Se at 2.62 Å.", "These energies put the crystal 9 meV per atom above its competing phases of other formulas, which is within the functional's error, so it is taken as level with them, which narrows the chemical potentials' range or fixes them.", "At a charge of −1 the extra electrons spread widely from each of the search's usual starting structures that settled in PBEsol, whose conduction band lies too low. So four distorted starting structures were relaxed again at a k-point where that band lies 0.55 eV higher. The lowest structure that kept those electrons localised was relaxed in r²SCAN at the usual k-point, and kept them there too.", "With the Fermi level at the valence-band top, the formation energy is 5.15 eV at a charge of −1. By these runs that charge is never stable, and in a larger cell the defect may not keep it.", "The remaining notes are on the crystal's structure and ground state.", "Learned potentials relaxed some other structures of this formula and put them higher, and DFT didn't calculate them, so one may still be lower."]}, "run_times": {"this_property": ["Our DFT code, r²SCAN single point (8 atoms, 75 k-points): 5 s on 4 vCPUs (Intel Xeon 6975P-C).", "Our DFT code, HSE06 single point (8 atoms, 75 k-points): 35 s on 16 vCPUs (AMD EPYC).", "Our DFT code, r²SCAN single point with band energies (8 atoms, 5×5×5 k-mesh, bands at 4 k-points): 9 s on 4 vCPUs (AMD EPYC).", "Our DFT code, r²SCAN DFPT Γ-point phonons, permittivity and Born charges with their ground state (8 atoms, 147 k-points, 8×8×8 k-mesh for the density and further k-points of its own for the field's response): 74 s on 16 vCPUs (AMD EPYC).", "pydefect, finite-size charge corrections, 12 runs: 2 to 3 s each on 4 vCPUs, summing to 25 s.", "Its runs, timed or not, include those on the perfect crystal, and any on an element, but not those behind its hull of competing phases."]}}